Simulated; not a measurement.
{"formula": "Mg3GaSn2", "space_group": "C2/c", "property": "optical response and colour of a metal", "method": {"name": "r²SCAN", "program": "dft", "known_error": "In our tests on 21 metals, its reflectance near 633 nm missed the measured one by 4 percentage points in the median, but by 19 to 28 in copper, TiN and AuAl₂, and in an earlier test by 38 in VN."}, "notes": ["The spectrum is that of independent particles, without local fields or spin–orbit coupling. The free electrons' damping isn't calculated, but taken as 0.1 eV. The transitions between bands are smeared by 0.1 eV, and their lifetimes, which would smooth peaks and dips, are left out.", "A reflectance is a flat surface's at normal incidence, and the colour is that of its mirror reflection in daylight. They and ε are means over polarisations. The film is free-standing and has that mean ε, and the sunlight is AM1.5G. The sphere is far smaller than the wavelength, and a value for a range is a mean over photon energy.", "The lowest plasmon is taken as the first energy at which ε₁ rises through zero with an ε₂ under 2, or under 5 if that zero is sharp. The strongest peak of energy loss can lie far higher. Over 8 eV ε₁ often grazes zero, so the plasmon can be many eV wide, and another zero could have counted. Its energy hasn't been tested against measurement.", "The remaining notes are on the crystal's structure and ground state.", "r²SCAN puts grey tin, the reference for Sn, about 0.1 eV per atom too far below white tin, the metal (against the real difference in Mehl et al., arXiv:2010.07168). So a metal's formation energy can be about 0.1 eV too high for each Sn atom, as our fit to measured intermetallics also finds, with a wide scatter. That changes its energy above the hull only where elemental Sn is a competing phase."], "values": {"unscreened_plasma_energy_of_free_electrons_eV": 6.53, "least_unscreened_plasma_energy_over_polarisations_eV": 5.59, "polarisation_of_plasmon_and_onset": "in the direction in which the crystal conducts best", "lowest_plasmon_eV": 12.96, "interband_onset_eV": null, "reflectance_percent": {"450 nm": 80, "550 nm": 77, "633 nm": 75, "650 nm": 75}, "permittivity_at_633_nm": {"ε1": -22, "ε2": 35}, "interband_ε2": {"0.5 eV": 120, "0.75 eV": 68, "1 eV": 45, "1.25 eV": 40, "1.5 eV": 37, "2 eV": 33, "3 eV": 11, "5 eV": 2.2}, "plasmonic_quality_−ε1/ε2_at_633_nm": 0.65, "colour_CIELAB": {"L*": 90, "a*": 0, "b*": -2, "C*": 2}, "sunlight_absorbed_by_an_opaque_piece_percent": 22, "daylight_through_a_10_nm_film_percent": 11, "width_of_hyperbolic_range_eV": 0.0, "absorption_of_a_small_sphere_in_water_um2_per_um3": {"400 to 700 nm": 6.1, "700 to 1350 nm": 2.8}, "mean_interband_ε2_from_800_to_2500_nm": 55}, "structure": {"cell": {"a": 15.316, "b": 6.082, "c": 5.711, "beta": 96.64}, "sites": [["Mg", "4e", 0, 0.1295, 0.25], ["Mg", "8f", 0.1629, 0.3766, 0.0868], ["Ga", "4e", 0, 0.6103, 0.25], ["Sn", "8f", 0.1606, 0.1307, 0.6083]], "relaxed_in": "r²SCAN", "starting_structure": "a calculated one from the Alexandria database"}, "ground_state": {"method": "r²SCAN", "program": "dft", "energy_above_hull_meV_per_atom": 137, "magnetic_order": "none"}, "notes_on_the_results": {"notes": ["The free electrons' plasma energy is 6.53 eV (7.8 at 21° from c, 5.9 along b and 5.6 at 28° from a). The plasmon is given for light polarised in the direction in which the crystal conducts best. With the transitions between bands, the lowest plasmon lies at 12.96 eV, where that polarisation's ε₁ rises through zero and ε₂, with the free electrons' part, is 0.11.", "For light polarised in the direction in which the crystal conducts best, the ε₂ of the transitions between bands is already over 1 at 0.3 eV, the lowest energy that is looked at, so no onset is given. A clear window, in which it stays under 1 just above the plasmon, is looked for only where the plasmon lies under 5 eV.", "At 633 nm, by axis, ε is −42 + 23i at 29° from c, −13 + 41i along b and −12 + 39i at 36° from a. Depending on the polarisation, the reflectance runs from 69 to 87%, a contrast of 18 points.", "The absorption of a small sphere of it in water has no strong, clear peak between 0.5 and 5 eV, but rises to 70 μm² per μm³ by 5 eV. The sphere's plasmon needs ε₁ near −3.5 and a small ε₂."]}, "run_times": {"this_property": ["r²SCAN single point with independent-particle optics (12 atoms, 240 k-points, 120-point k-mesh for the optics, 149 bands, k·p interpolation between the k-points): 62 s on 16 vCPUs (Intel Xeon)."]}}